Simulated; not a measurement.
{"material": "amorphous Nb₀.₆Be₀.₄O₁.₆₃N₀.₁₈ on GaN", "family": "amorphous insulators on GaN and silicon carbide", "design": {"channel": "GaN", "host": "Nb", "guest": "Be", "share": 0.4, "nitrogen": 0.1}, "what": "one periodic stack of amorphous Nb₀.₆Be₀.₄O₁.₆₃N₀.₁₈ and GaN(0001), with two interfaces", "formula": "Be16Ga120Nb24H18N128O73", "method": "Quenched from the melt with the learned potential PET-MAD, and partly relaxed in r²SCAN with the channel's inner planes held. The barriers use this stack's line-up, HSE06 edges for the channel, and dielectric-dependent PBE0 edges for the vibrating glass. The channel is two mirrored halves, whose backs are capped with hydrogen and face each other across a gap.", "check_against_measurements": {"summary": "Barriers for holes were compared with 18 photoemission values from three groups, mostly of simple oxides on GaN. A change of insulator within one group's values was 0.63 eV off, against 1.03 eV for predicting no change, but among the metal oxides alone it was hardly better than predicting no change. Barriers for electrons failed the same check (1.6 eV off, no better than no change), and oxynitrides, the interface's own dipole and the other properties are unchecked.", "properties": {"barrier for holes": {"bar": "missed, with an error in a change of 0.63 eV, where 0.5 was allowed and predicting no change gives 1.03", "least_change_taken_as_resolved": "0.65 eV"}}, "failed": {"barrier for electrons": "an error in a change of 1.63 eV, against a bar of 0.50 and 1.60 for predicting no change"}}, "known_limit": "Against 12 measured cases on GaN and SiC, ten of this method's conduction edges were within about 0.8 eV, as often high as low. MgO's was about 3 eV too low, and that of an oxide of Al and Ti 1.5 eV too high. So a change in the barrier for electrons between insulators was no better than predicting none.", "caveats": ["By our own rule, a cell is partly crystallised if its cations' strongest Bragg peak is over half a perfect crystal's. Glassy ones have 0.15 to 0.4 of it, and some lie between.", "The hybrid's gaps of these glasses can miss those of real films by about 2 eV either way. Silica's is 9.9 eV against a measured 8.9 (Afanas'ev and Stesmans, 2000), and MgO's barriers on GaN are 2.3 eV for holes and 0.1 for electrons, against a measured 1.2 and 2.8 (Supardan and colleagues, 2019)."], "quench_ps": 13.8, "partly_crystallised": false, "strongest_bragg_peak_of_the_cations": 0.221, "barriers_ev": {"electrons": 0.785, "holes": 0.8}, "r2scan_gap_at_one_k_point_ev": 2.017, "largest_force_left_ev_angstrom": 0.132, "structure_from_learned_potential": {"lattice_angstrom": [[9.567, 5.524, 0.0], [-9.567, 5.524, 0.0], [0.0, 0.0, 47.165]], "sites_fractional": [["Ga", 0.9965, 0.5018, 0.5956], ["Ga", 0.1676, 0.8333, 0.5956], ["Ga", 0.0014, 0.0042, 0.592], ["Ga", 0.1676, 0.3415, 0.5959], ["Ga", 0.3329, 0.6717, 0.5958], ["Ga", 0.33, 0.1692, 0.5925], ["Ga", 0.5012, 0.4981, 0.5933], ["Ga", 0.6616, 0.8239, 0.5955], ["Ga", 0.4984, 0.9997, 0.5956], ["Ga", 0.6559, 0.3289, 0.5961], ["Ga", 0.832, 0.6694, 0.5954], ["Ga", 0.8319, 0.1642, 0.5948], ["N", 0.164, 0.6664, 0.5812], ["N", 0.3317, 0.9997, 0.5817], ["N", 0.1654, 0.1754, 0.5798], ["N", 0.3348, 0.5055, 0.5819], ["N", 0.5009, 0.8355, 0.5818], ["N", 0.4969, 0.3315, 0.5792], ["N", 0.6678, 0.6638, 0.5798], ["N", 0.8277, 0.9945, 0.5814], ["N", 0.6656, 0.1661, 0.5822], ["N", 0.8263, 0.4978, 0.5829], ["N", 0.0015, 0.8343, 0.5816], ["N", 0.9976, 0.3354, 0.5822], ["Ga", 0.1664, 0.6666, 0.5401], ["Ga", 0.3331, 0.9995, 0.54], ["Ga", 0.167, 0.1688, 0.5392], ["Ga", 0.3334, 0.5007, 0.5403], ["Ga", 0.5003, 0.8335, 0.5403], ["Ga", 0.5003, 0.3334, 0.539], ["Ga", 0.6672, 0.6664, 0.5394], ["Ga", 0.8318, 0.9988, 0.5399], ["Ga", 0.6664, 0.1667, 0.5405], ["Ga", 0.8318, 0.4995, 0.5407], ["Ga", 0.0003, 0.8328, 0.5399], ["Ga", 0.0, 0.3338, 0.5404], ["N", 0.0, 0.5, 0.5263], ["N", 0.1667, 0.8333, 0.5263], ["N", 0.0, 0.0, 0.5263], ["N", 0.1667, 0.3333, 0.5263], ["N", 0.3333, 0.6667, 0.5263], ["N", 0.3333, 0.1667, 0.5263], ["N", 0.5, 0.5, 0.5263], ["N", 0.6667, 0.8333, 0.5263], ["N", 0.5, 0.0, 0.5263], ["N", 0.6667, 0.3333, 0.5263], ["N", 0.8333, 0.6667, 0.5263], ["N", 0.8333, 0.1667, 0.5263], ["Ga", 0.0, 0.5, 0.4848], ["Ga", 0.1667, 0.8333, 0.4848], ["Ga", 0.0, 0.0, 0.4848], ["Ga", 0.1667, 0.3333, 0.4848], ["Ga", 0.3333, 0.6667, 0.4848], ["Ga", 0.3333, 0.1667, 0.4848], ["Ga", 0.5, 0.5, 0.4848], ["Ga", 0.6667, 0.8333, 0.4848], ["Ga", 0.5, 0.0, 0.4848], ["Ga", 0.6667, 0.3333, 0.4848], ["Ga", 0.8333, 0.6667, 0.4848], ["Ga", 0.8333, 0.1667, 0.4848], ["N", 0.1667, 0.6667, 0.4712], ["N", 0.3333, 1.0, 0.4712], ["N", 0.1667, 0.1667, 0.4712], ["N", 0.3333, 0.5, 0.4712], ["N", 0.5, 0.8333, 0.4712], ["N", 0.5, 0.3333, 0.4712], ["N", 0.6667, 0.6667, 0.4712], ["N", 0.8333, 1.0, 0.4712], ["N", 0.6667, 0.1667, 0.4712], ["N", 0.8333, 0.5, 0.4712], ["N", 0.0, 0.8333, 0.4712], ["N", 1.0, 0.3333, 0.4712], ["Ga", 0.1667, 0.6667, 0.4297], ["Ga", 0.3333, 1.0, 0.4297], ["Ga", 0.1667, 0.1667, 0.4297], ["Ga", 0.3333, 0.5, 0.4297], ["Ga", 0.5, 0.8333, 0.4297], ["Ga", 0.5, 0.3333, 0.4297], ["Ga", 0.6667, 0.6667, 0.4297], ["Ga", 0.8333, 1.0, 0.4297], ["Ga", 0.6667, 0.1667, 0.4297], ["Ga", 0.8333, 0.5, 0.4297], ["Ga", 0.0, 0.8333, 0.4297], ["Ga", 1.0, 0.3333, 0.4297], ["N", 0.0, 0.5, 0.4161], ["N", 0.1667, 0.8333, 0.4161], ["N", 0.0, 0.0, 0.4161], ["N", 0.1667, 0.3333, 0.4161], ["N", 0.3333, 0.6667, 0.4161], ["N", 0.3333, 0.1667, 0.4161], ["N", 0.5, 0.5, 0.4161], ["N", 0.6667, 0.8333, 0.4161], ["N", 0.5, 0.0, 0.4161], ["N", 0.6667, 0.3333, 0.4161], ["N", 0.8333, 0.6667, 0.4161], ["N", 0.8333, 0.1667, 0.4161], ["Ga", 0.0, 0.5, 0.3746], ["Ga", 0.1667, 0.8333, 0.3746], ["Ga", 0.0, 0.0, 0.3746], ["Ga", 0.1667, 0.3333, 0.3746], ["Ga", 0.3333, 0.6667, 0.3746], ["Ga", 0.3333, 0.1667, 0.3746], ["Ga", 0.5, 0.5, 0.3746], ["Ga", 0.6667, 0.8333, 0.3746], ["Ga", 0.5, 0.0, 0.3746], ["Ga", 0.6667, 0.3333, 0.3746], ["Ga", 0.8333, 0.6667, 0.3746], ["Ga", 0.8333, 0.1667, 0.3746], ["N", 0.1667, 0.6667, 0.3611], ["N", 0.3333, 1.0, 0.3611], ["N", 0.1667, 0.1667, 0.3611], ["N", 0.3333, 0.5, 0.3611], ["N", 0.5, 0.8333, 0.3611], ["N", 0.5, 0.3333, 0.3611], ["N", 0.6667, 0.6667, 0.3611], ["N", 0.8333, 1.0, 0.3611], ["N", 0.6667, 0.1667, 0.3611], ["N", 0.8333, 0.5, 0.3611], ["N", 0.0, 0.8333, 0.3611], ["N", 1.0, 0.3333, 0.3611], ["H", 0.3333, 1.0, 0.3394], ["H", 0.1667, 0.1667, 0.3394], ["H", 0.3333, 0.5, 0.3394], ["H", 0.5, 0.8333, 0.3394], ["H", 0.6667, 0.6667, 0.3394], ["H", 0.6667, 0.1667, 0.3394], ["H", 0.8333, 0.5, 0.3394], ["H", 0.0, 0.8333, 0.3394], ["H", 1.0, 0.3333, 0.3394], ["Ga", 0.0005, 0.5033, 0.0023], ["Ga", 0.1659, 0.8402, 0.0002], ["Ga", 0.9996, 0.0052, 0.0014], ["Ga", 0.1648, 0.3368, 0.9988], ["Ga", 0.3327, 0.6675, 1.0], ["Ga", 0.3359, 0.1745, 0.0014], ["Ga", 0.5031, 0.5008, 0.0006], ["Ga", 0.6636, 0.8338, 0.0014], ["Ga", 0.4988, 0.0065, 0.9997], ["Ga", 0.6698, 0.3356, 0.0011], ["Ga", 0.8344, 0.667, 0.9993], ["Ga", 0.8338, 0.1695, 0.0007], ["N", 0.1684, 0.6734, 0.0134], ["N", 0.3329, 0.0048, 0.0138], ["N", 0.1673, 0.1719, 0.0136], ["N", 0.3348, 0.5011, 0.013], ["N", 0.4967, 0.8374, 0.0127], ["N", 0.5045, 0.3367, 0.0146], ["N", 0.6688, 0.6684, 0.0138], ["N", 0.8305, 0.0005, 0.0139], ["N", 0.6659, 0.1673, 0.0141], ["N", 0.8344, 0.5038, 0.0145], ["N", 0.997, 0.8357, 0.0137], ["N", 0.0005, 0.3365, 0.0145], ["Ga", 0.1673, 0.668, 0.0551], ["Ga", 0.3335, 0.0005, 0.0551], ["Ga", 0.167, 0.1678, 0.0551], ["Ga", 0.3334, 0.4997, 0.0547], ["Ga", 0.4993, 0.8341, 0.0548], ["Ga", 0.501, 0.3339, 0.0556], ["Ga", 0.6674, 0.6665, 0.0551], ["Ga", 0.8329, 0.0, 0.0553], ["Ga", 0.6666, 0.1666, 0.0552], ["Ga", 0.8333, 0.5007, 0.0556], ["Ga", 0.9993, 0.8332, 0.0551], ["Ga", 0.0003, 0.3334, 0.0554], ["N", 0.0, 0.5, 0.0686], ["N", 0.1667, 0.8333, 0.0686], ["N", 0.0, 0.0, 0.0686], ["N", 0.1667, 0.3333, 0.0686], ["N", 0.3333, 0.6667, 0.0686], ["N", 0.3333, 0.1667, 0.0686], ["N", 0.5, 0.5, 0.0686], ["N", 0.6667, 0.8333, 0.0686], ["N", 0.5, 0.0, 0.0686], ["N", 0.6667, 0.3333, 0.0686], ["N", 0.8333, 0.6667, 0.0686], ["N", 0.8333, 0.1667, 0.0686], ["Ga", 0.0, 0.5, 0.1101], ["Ga", 0.1667, 0.8333, 0.1101], ["Ga", 0.0, 0.0, 0.1101], ["Ga", 0.1667, 0.3333, 0.1101], ["Ga", 0.3333, 0.6667, 0.1101], ["Ga", 0.3333, 0.1667, 0.1101], ["Ga", 0.5, 0.5, 0.1101], ["Ga", 0.6667, 0.8333, 0.1101], ["Ga", 0.5, 0.0, 0.1101], ["Ga", 0.6667, 0.3333, 0.1101], ["Ga", 0.8333, 0.6667, 0.1101], ["Ga", 0.8333, 0.1667, 0.1101], ["N", 0.1667, 0.6667, 0.1237], ["N", 0.3333, 1.0, 0.1237], ["N", 0.1667, 0.1667, 0.1237], ["N", 0.3333, 0.5, 0.1237], ["N", 0.5, 0.8333, 0.1237], ["N", 0.5, 0.3333, 0.1237], ["N", 0.6667, 0.6667, 0.1237], ["N", 0.8333, 1.0, 0.1237], ["N", 0.6667, 0.1667, 0.1237], ["N", 0.8333, 0.5, 0.1237], ["N", 0.0, 0.8333, 0.1237], ["N", 1.0, 0.3333, 0.1237], ["Ga", 0.1667, 0.6667, 0.1652], ["Ga", 0.3333, 1.0, 0.1652], ["Ga", 0.1667, 0.1667, 0.1652], ["Ga", 0.3333, 0.5, 0.1652], ["Ga", 0.5, 0.8333, 0.1652], ["Ga", 0.5, 0.3333, 0.1652], ["Ga", 0.6667, 0.6667, 0.1652], ["Ga", 0.8333, 1.0, 0.1652], ["Ga", 0.6667, 0.1667, 0.1652], ["Ga", 0.8333, 0.5, 0.1652], ["Ga", 0.0, 0.8333, 0.1652], ["Ga", 1.0, 0.3333, 0.1652], ["N", 0.0, 0.5, 0.1788], ["N", 0.1667, 0.8333, 0.1788], ["N", 0.0, 0.0, 0.1788], ["N", 0.1667, 0.3333, 0.1788], ["N", 0.3333, 0.6667, 0.1788], ["N", 0.3333, 0.1667, 0.1788], ["N", 0.5, 0.5, 0.1788], ["N", 0.6667, 0.8333, 0.1788], ["N", 0.5, 0.0, 0.1788], ["N", 0.6667, 0.3333, 0.1788], ["N", 0.8333, 0.6667, 0.1788], ["N", 0.8333, 0.1667, 0.1788], ["Ga", 0.0, 0.5, 0.2203], ["Ga", 0.1667, 0.8333, 0.2203], ["Ga", 0.0, 0.0, 0.2203], ["Ga", 0.1667, 0.3333, 0.2203], ["Ga", 0.3333, 0.6667, 0.2203], ["Ga", 0.3333, 0.1667, 0.2203], ["Ga", 0.5, 0.5, 0.2203], ["Ga", 0.6667, 0.8333, 0.2203], ["Ga", 0.5, 0.0, 0.2203], ["Ga", 0.6667, 0.3333, 0.2203], ["Ga", 0.8333, 0.6667, 0.2203], ["Ga", 0.8333, 0.1667, 0.2203], ["N", 0.1667, 0.6667, 0.2338], ["N", 0.3333, 1.0, 0.2338], ["N", 0.1667, 0.1667, 0.2338], ["N", 0.3333, 0.5, 0.2338], ["N", 0.5, 0.8333, 0.2338], ["N", 0.5, 0.3333, 0.2338], ["N", 0.6667, 0.6667, 0.2338], ["N", 0.8333, 1.0, 0.2338], ["N", 0.6667, 0.1667, 0.2338], ["N", 0.8333, 0.5, 0.2338], ["N", 0.0, 0.8333, 0.2338], ["N", 1.0, 0.3333, 0.2338], ["H", 0.3333, 1.0, 0.2555], ["H", 0.1667, 0.1667, 0.2555], ["H", 0.3333, 0.5, 0.2555], ["H", 0.5, 0.8333, 0.2555], ["H", 0.6667, 0.6667, 0.2555], ["H", 0.6667, 0.1667, 0.2555], ["H", 0.8333, 0.5, 0.2555], ["H", 0.0, 0.8333, 0.2555], ["H", 1.0, 0.3333, 0.2555], ["Nb", 0.5165, 0.2399, 0.7777], ["Nb", 0.13, 0.9843, 0.7088], ["Be", 0.0683, 0.7398, 0.811], ["O", 0.1553, 0.8768, 0.962], ["O", 0.8443, 0.4273, 0.9194], ["Be", 0.8731, 0.208, 0.7202], ["Nb", 0.2556, 0.8567, 0.9022], ["O", 0.5522, 0.6054, 0.9098], ["Be", 0.9933, 0.2602, 0.7651], ["O", 0.9035, 0.5716, 0.69], ["O", 0.3194, 0.1889, 0.6307], ["O", 0.844, 0.3283, 0.7221], ["O", 0.3979, 0.8468, 0.9197], ["N", 0.8411, 0.6585, 0.957], ["Nb", 0.4806, 0.2218, 0.7035], ["O", 0.7132, 0.3512, 0.9626], ["O", 0.9891, 0.5406, 0.6338], ["O", 0.4871, 0.0002, 0.636], ["O", 0.6697, 0.6669, 0.6773], ["O", 0.1425, 0.8738, 0.8276], ["O", 0.8236, 0.8382, 0.9242], ["Nb", 0.7426, 0.0845, 0.8753], ["O", 0.6842, 0.3315, 0.8123], ["O", 0.7148, 0.2815, 0.8729], ["O", 0.3166, 0.9748, 0.6847], ["O", 0.1814, 0.8844, 0.7354], ["O", 0.6246, 0.4047, 0.7136], ["O", 0.4888, 0.038, 0.9603], ["O", 0.6317, 0.0762, 0.9136], ["O", 0.4277, 0.5946, 0.6685], ["O", 0.3983, 0.7741, 0.8274], ["Nb", 0.9335, 0.0988, 0.6599], ["Nb", 0.153, 0.7194, 0.7529], ["O", 0.4214, 0.3257, 0.7769], ["Nb", 0.5822, 0.7385, 0.7006], ["O", 0.1496, 0.6562, 0.9132], ["Nb", 0.1494, 0.5279, 0.9382], ["Nb", 0.3691, 0.5891, 0.8282], ["O", 0.4823, 0.8362, 0.6876], ["Be", 0.4644, 0.3217, 0.6431], ["O", 0.2823, 0.1754, 0.7171], ["Nb", 0.6661, 0.6808, 0.9402], ["O", 0.8953, 0.2112, 0.9088], ["O", 0.0346, 0.0438, 0.6298], ["O", 0.7121, 0.5095, 0.882], ["Be", 0.5676, 0.1538, 0.6489], ["N", 0.955, 0.5846, 0.7541], ["Be", 0.8474, 0.5013, 0.9488], ["O", 0.6436, 0.7568, 0.6318], ["O", 0.323, 0.0491, 0.9174], ["O", 0.6203, 0.7869, 0.9633], ["Be", 0.2619, 0.2713, 0.6908], ["O", 0.4776, 0.59, 0.7264], ["O", 0.1668, 0.3873, 0.6352], ["Be", 0.4374, 0.3473, 0.9458], ["Be", 0.7673, 0.7751, 0.6521], ["Be", 0.2856, 0.1707, 0.9118], ["N", 0.4384, 0.0901, 0.8098], ["Be", 0.1777, 0.1146, 0.6446], ["O", 0.1516, 0.3339, 0.7571], ["Nb", 0.9889, 0.846, 0.94], ["O", 0.1317, 0.1348, 0.914], ["O", 0.7322, 0.9256, 0.8776], ["N", 0.191, 0.472, 0.8417], ["O", 0.3104, 0.8927, 0.8657], ["O", 0.3811, 0.5578, 0.7873], ["Be", 0.5511, 0.6089, 0.6486], ["Nb", 0.3137, 0.4983, 0.7512], ["Nb", 0.3512, 0.8528, 0.6637], ["O", 0.0353, 0.8425, 0.6821], ["O", 0.5868, 0.0455, 0.8505], ["Nb", 0.8152, 0.4722, 0.7226], ["O", 0.8622, 0.7093, 0.636], ["Nb", 0.7583, 0.2353, 0.9358], ["N", 0.4854, 0.5512, 0.8515], ["O", 0.1882, 0.6631, 0.6782], ["O", 0.8412, 0.1509, 0.6335], ["Nb", 0.3234, 0.9025, 0.823], ["O", 0.5821, 0.1695, 0.6815], ["N", 0.2051, 0.7658, 0.7896], ["O", 0.5266, 0.4901, 0.9615], ["O", 0.3671, 0.2015, 0.9625], ["O", 0.9606, 0.4839, 0.8697], ["N", 0.1363, 0.3342, 0.9587], ["O", 0.2517, 0.6215, 0.7421], ["O", 0.06, 0.8291, 0.9067], ["Nb", 0.8663, 0.4523, 0.7883], ["O", 0.8209, 0.9188, 0.6684], ["Nb", 0.0488, 0.3849, 0.8689], ["O", 0.1343, 0.1342, 0.6753], ["Be", 0.372, 0.0747, 0.9491], ["O", 0.4672, 0.2745, 0.8606], ["O", 0.5113, 0.4747, 0.6314], ["Nb", 0.2385, 0.519, 0.6649], ["O", 0.9978, 0.5132, 0.9625], ["O", 0.2994, 0.6323, 0.9611], ["O", 0.9393, 0.5971, 0.8137], ["O", 0.7118, 0.871, 0.7245], ["O", 0.5919, 0.2844, 0.633], ["Be", 0.8576, 0.994, 0.7344], ["Nb", 0.0023, 0.6861, 0.6564], ["O", 0.3265, 0.6988, 0.6341], ["Nb", 0.581, 0.2163, 0.8435], ["O", 0.4156, 0.307, 0.6766], ["Be", 0.5141, 0.9714, 0.9331], ["O", 0.4867, 0.1508, 0.7428], ["O", 0.9493, 0.3455, 0.7857], ["O", 0.9871, 0.979, 0.7283], ["O", 0.9139, 0.204, 0.8543], ["O", 0.7053, 0.3949, 0.7631], ["O", 0.1471, 0.4157, 0.9058], ["O", 0.2209, 0.3967, 0.6947], ["N", 0.8384, 0.1675, 0.961], ["O", 0.9133, 0.1775, 0.6922], ["Be", 0.8126, 0.4393, 0.8857], ["O", 0.1709, 0.8285, 0.636], ["Nb", 0.021, 0.182, 0.9364], ["Nb", 0.5291, 0.4611, 0.8804], ["O", 0.9994, 0.0172, 0.9614], ["O", 0.4104, 0.326, 0.9134], ["O", 0.883, 0.1352, 0.7473]]}, "structure_after_r2scan": {"lattice_angstrom": [[9.567, 5.524, 0.0], [-9.567, 5.524, 0.0], [0.0, 0.0, 47.165]], "sites_fractional": [["Ga", 0.997, 0.4972, 0.5951], ["Ga", 0.1678, 0.8288, 0.5956], ["Ga", 0.0026, 0.001, 0.5918], ["Ga", 0.1683, 0.3376, 0.5954], ["Ga", 0.3333, 0.667, 0.5957], ["Ga", 0.3309, 0.1654, 0.5923], ["Ga", 0.5019, 0.4941, 0.5934], ["Ga", 0.662, 0.8192, 0.596], ["Ga", 0.4992, 0.9958, 0.5957], ["Ga", 0.6574, 0.325, 0.596], ["Ga", 0.8328, 0.6653, 0.5953], ["Ga", 0.8336, 0.1602, 0.595], ["N", 0.1649, 0.6626, 0.5812], ["N", 0.3324, 0.9957, 0.5817], ["N", 0.1669, 0.1724, 0.5796], ["N", 0.3361, 0.502, 0.5818], ["N", 0.5017, 0.8317, 0.582], ["N", 0.4982, 0.328, 0.5792], ["N", 0.6684, 0.66, 0.5799], ["N", 0.8283, 0.9903, 0.5815], ["N", 0.6669, 0.1623, 0.5823], ["N", 0.8272, 0.4945, 0.5827], ["N", 0.0022, 0.8307, 0.5815], ["N", 0.9982, 0.3315, 0.5819], ["Ga", 0.1666, 0.6662, 0.5401], ["Ga", 0.3332, 0.999, 0.5401], ["Ga", 0.1672, 0.1686, 0.5391], ["Ga", 0.3337, 0.5005, 0.5403], ["Ga", 0.5005, 0.8332, 0.5405], ["Ga", 0.5004, 0.3332, 0.5391], ["Ga", 0.6673, 0.6661, 0.5395], ["Ga", 0.8317, 0.9982, 0.5401], ["Ga", 0.6666, 0.1663, 0.5406], ["Ga", 0.8318, 0.4991, 0.5407], ["Ga", 0.0004, 0.8323, 0.54], ["Ga", 0.0, 0.3333, 0.5403], ["N", 0.0, 0.5, 0.5263], ["N", 0.1667, 0.8333, 0.5263], ["N", 0.0, 0.0, 0.5263], ["N", 0.1667, 0.3333, 0.5263], ["N", 0.3333, 0.6667, 0.5263], ["N", 0.3333, 0.1667, 0.5263], ["N", 0.5, 0.5, 0.5263], ["N", 0.6667, 0.8333, 0.5263], ["N", 0.5, 0.0, 0.5263], ["N", 0.6667, 0.3333, 0.5263], ["N", 0.8333, 0.6667, 0.5263], ["N", 0.8333, 0.1667, 0.5263], ["Ga", 0.0, 0.5, 0.4848], ["Ga", 0.1667, 0.8333, 0.4848], ["Ga", 0.0, 0.0, 0.4848], ["Ga", 0.1667, 0.3333, 0.4848], ["Ga", 0.3333, 0.6667, 0.4848], ["Ga", 0.3333, 0.1667, 0.4848], ["Ga", 0.5, 0.5, 0.4848], ["Ga", 0.6667, 0.8333, 0.4848], ["Ga", 0.5, 0.0, 0.4848], ["Ga", 0.6667, 0.3333, 0.4848], ["Ga", 0.8333, 0.6667, 0.4848], ["Ga", 0.8333, 0.1667, 0.4848], ["N", 0.1667, 0.6667, 0.4712], ["N", 0.3333, 1.0, 0.4712], ["N", 0.1667, 0.1667, 0.4712], ["N", 0.3333, 0.5, 0.4712], ["N", 0.5, 0.8333, 0.4712], ["N", 0.5, 0.3333, 0.4712], ["N", 0.6667, 0.6667, 0.4712], ["N", 0.8333, 1.0, 0.4712], ["N", 0.6667, 0.1667, 0.4712], ["N", 0.8333, 0.5, 0.4712], ["N", 0.0, 0.8333, 0.4712], ["N", 1.0, 0.3333, 0.4712], ["Ga", 0.1667, 0.6667, 0.4297], ["Ga", 0.3333, 1.0, 0.4297], ["Ga", 0.1667, 0.1667, 0.4297], ["Ga", 0.3333, 0.5, 0.4297], ["Ga", 0.5, 0.8333, 0.4297], ["Ga", 0.5, 0.3333, 0.4297], ["Ga", 0.6667, 0.6667, 0.4297], ["Ga", 0.8333, 1.0, 0.4297], ["Ga", 0.6667, 0.1667, 0.4297], ["Ga", 0.8333, 0.5, 0.4297], ["Ga", 0.0, 0.8333, 0.4297], ["Ga", 1.0, 0.3333, 0.4297], ["N", 0.0, 0.5, 0.4161], ["N", 0.1667, 0.8333, 0.4161], ["N", 0.0, 0.0, 0.4161], ["N", 0.1667, 0.3333, 0.4161], ["N", 0.3333, 0.6667, 0.4161], ["N", 0.3333, 0.1667, 0.4161], ["N", 0.5, 0.5, 0.4161], ["N", 0.6667, 0.8333, 0.4161], ["N", 0.5, 0.0, 0.4161], ["N", 0.6667, 0.3333, 0.4161], ["N", 0.8333, 0.6667, 0.4161], ["N", 0.8333, 0.1667, 0.4161], ["Ga", 0.0, 0.5, 0.3746], ["Ga", 0.1667, 0.8333, 0.3746], ["Ga", 0.0, 0.0, 0.3746], ["Ga", 0.1667, 0.3333, 0.3746], ["Ga", 0.3333, 0.6667, 0.3746], ["Ga", 0.3333, 0.1667, 0.3746], ["Ga", 0.5, 0.5, 0.3746], ["Ga", 0.6667, 0.8333, 0.3746], ["Ga", 0.5, 0.0, 0.3746], ["Ga", 0.6667, 0.3333, 0.3746], ["Ga", 0.8333, 0.6667, 0.3746], ["Ga", 0.8333, 0.1667, 0.3746], ["N", 0.1667, 0.6667, 0.3611], ["N", 0.3333, 1.0, 0.3611], ["N", 0.1667, 0.1667, 0.3611], ["N", 0.3333, 0.5, 0.3611], ["N", 0.5, 0.8333, 0.3611], ["N", 0.5, 0.3333, 0.3611], ["N", 0.6667, 0.6667, 0.3611], ["N", 0.8333, 1.0, 0.3611], ["N", 0.6667, 0.1667, 0.3611], ["N", 0.8333, 0.5, 0.3611], ["N", 0.0, 0.8333, 0.3611], ["N", 1.0, 0.3333, 0.3611], ["H", 0.3333, 1.0, 0.3394], ["H", 0.1667, 0.1667, 0.3394], ["H", 0.3333, 0.5, 0.3394], ["H", 0.5, 0.8333, 0.3394], ["H", 0.6667, 0.6667, 0.3394], ["H", 0.6667, 0.1667, 0.3394], ["H", 0.8333, 0.5, 0.3394], ["H", 0.0, 0.8333, 0.3394], ["H", 1.0, 0.3333, 0.3394], ["Ga", 0.0008, 0.5032, 0.0022], ["Ga", 0.1647, 0.8376, 0.9999], ["Ga", 0.0005, 0.0054, 0.0003], ["Ga", 0.1661, 0.3372, 0.999], ["Ga", 0.3332, 0.6673, 0.0001], ["Ga", 0.3373, 0.1747, 0.0012], ["Ga", 0.5041, 0.5013, 0.0007], ["Ga", 0.6647, 0.8346, 0.0009], ["Ga", 0.5008, 0.0071, 0.9995], ["Ga", 0.6703, 0.3355, 0.0008], ["Ga", 0.8345, 0.667, 0.9986], ["Ga", 0.8362, 0.1709, 0.9998], ["N", 0.1686, 0.6724, 0.0136], ["N", 0.3333, 0.0039, 0.0132], ["N", 0.1683, 0.1714, 0.0133], ["N", 0.336, 0.5016, 0.0132], ["N", 0.4978, 0.8378, 0.0127], ["N", 0.5055, 0.3369, 0.0147], ["N", 0.6695, 0.6693, 0.0137], ["N", 0.8322, 0.0017, 0.0135], ["N", 0.668, 0.1679, 0.0138], ["N", 0.8349, 0.5041, 0.0143], ["N", 0.9973, 0.8363, 0.0135], ["N", 0.0013, 0.337, 0.0144], ["Ga", 0.1671, 0.6678, 0.0551], ["Ga", 0.3334, 0.0003, 0.0548], ["Ga", 0.1668, 0.1675, 0.0549], ["Ga", 0.3335, 0.4997, 0.0548], ["Ga", 0.4995, 0.8342, 0.0547], ["Ga", 0.5012, 0.334, 0.0555], ["Ga", 0.6677, 0.6668, 0.0549], ["Ga", 0.8333, 0.0003, 0.0549], ["Ga", 0.667, 0.1668, 0.055], ["Ga", 0.8333, 0.501, 0.0554], ["Ga", 0.999, 0.8333, 0.0548], ["Ga", 0.0002, 0.3335, 0.0553], ["N", 0.0, 0.5, 0.0686], ["N", 0.1667, 0.8333, 0.0686], ["N", 0.0, 0.0, 0.0686], ["N", 0.1667, 0.3333, 0.0686], ["N", 0.3333, 0.6667, 0.0686], ["N", 0.3333, 0.1667, 0.0686], ["N", 0.5, 0.5, 0.0686], ["N", 0.6667, 0.8333, 0.0686], ["N", 0.5, 0.0, 0.0686], ["N", 0.6667, 0.3333, 0.0686], ["N", 0.8333, 0.6667, 0.0686], ["N", 0.8333, 0.1667, 0.0686], ["Ga", 0.0, 0.5, 0.1101], ["Ga", 0.1667, 0.8333, 0.1101], ["Ga", 0.0, 0.0, 0.1101], ["Ga", 0.1667, 0.3333, 0.1101], ["Ga", 0.3333, 0.6667, 0.1101], ["Ga", 0.3333, 0.1667, 0.1101], ["Ga", 0.5, 0.5, 0.1101], ["Ga", 0.6667, 0.8333, 0.1101], ["Ga", 0.5, 0.0, 0.1101], ["Ga", 0.6667, 0.3333, 0.1101], ["Ga", 0.8333, 0.6667, 0.1101], ["Ga", 0.8333, 0.1667, 0.1101], ["N", 0.1667, 0.6667, 0.1237], ["N", 0.3333, 1.0, 0.1237], ["N", 0.1667, 0.1667, 0.1237], ["N", 0.3333, 0.5, 0.1237], ["N", 0.5, 0.8333, 0.1237], ["N", 0.5, 0.3333, 0.1237], ["N", 0.6667, 0.6667, 0.1237], ["N", 0.8333, 1.0, 0.1237], ["N", 0.6667, 0.1667, 0.1237], ["N", 0.8333, 0.5, 0.1237], ["N", 0.0, 0.8333, 0.1237], ["N", 1.0, 0.3333, 0.1237], ["Ga", 0.1667, 0.6667, 0.1652], ["Ga", 0.3333, 1.0, 0.1652], ["Ga", 0.1667, 0.1667, 0.1652], ["Ga", 0.3333, 0.5, 0.1652], ["Ga", 0.5, 0.8333, 0.1652], ["Ga", 0.5, 0.3333, 0.1652], ["Ga", 0.6667, 0.6667, 0.1652], ["Ga", 0.8333, 1.0, 0.1652], ["Ga", 0.6667, 0.1667, 0.1652], ["Ga", 0.8333, 0.5, 0.1652], ["Ga", 0.0, 0.8333, 0.1652], ["Ga", 1.0, 0.3333, 0.1652], ["N", 0.0, 0.5, 0.1788], ["N", 0.1667, 0.8333, 0.1788], ["N", 0.0, 0.0, 0.1788], ["N", 0.1667, 0.3333, 0.1788], ["N", 0.3333, 0.6667, 0.1788], ["N", 0.3333, 0.1667, 0.1788], ["N", 0.5, 0.5, 0.1788], ["N", 0.6667, 0.8333, 0.1788], ["N", 0.5, 0.0, 0.1788], ["N", 0.6667, 0.3333, 0.1788], ["N", 0.8333, 0.6667, 0.1788], ["N", 0.8333, 0.1667, 0.1788], ["Ga", 0.0, 0.5, 0.2203], ["Ga", 0.1667, 0.8333, 0.2203], ["Ga", 0.0, 0.0, 0.2203], ["Ga", 0.1667, 0.3333, 0.2203], ["Ga", 0.3333, 0.6667, 0.2203], ["Ga", 0.3333, 0.1667, 0.2203], ["Ga", 0.5, 0.5, 0.2203], ["Ga", 0.6667, 0.8333, 0.2203], ["Ga", 0.5, 0.0, 0.2203], ["Ga", 0.6667, 0.3333, 0.2203], ["Ga", 0.8333, 0.6667, 0.2203], ["Ga", 0.8333, 0.1667, 0.2203], ["N", 0.1667, 0.6667, 0.2338], ["N", 0.3333, 1.0, 0.2338], ["N", 0.1667, 0.1667, 0.2338], ["N", 0.3333, 0.5, 0.2338], ["N", 0.5, 0.8333, 0.2338], ["N", 0.5, 0.3333, 0.2338], ["N", 0.6667, 0.6667, 0.2338], ["N", 0.8333, 1.0, 0.2338], ["N", 0.6667, 0.1667, 0.2338], ["N", 0.8333, 0.5, 0.2338], ["N", 0.0, 0.8333, 0.2338], ["N", 1.0, 0.3333, 0.2338], ["H", 0.3333, 1.0, 0.2555], ["H", 0.1667, 0.1667, 0.2555], ["H", 0.3333, 0.5, 0.2555], ["H", 0.5, 0.8333, 0.2555], ["H", 0.6667, 0.6667, 0.2555], ["H", 0.6667, 0.1667, 0.2555], ["H", 0.8333, 0.5, 0.2555], ["H", 0.0, 0.8333, 0.2555], ["H", 1.0, 0.3333, 0.2555], ["Nb", 0.5149, 0.2498, 0.777], ["Nb", 0.1373, 0.9664, 0.7087], ["Be", 0.0802, 0.735, 0.8105], ["O", 0.142, 0.8572, 0.9617], ["O", 0.839, 0.4243, 0.919], ["Be", 0.8752, 0.192, 0.7208], ["Nb", 0.2539, 0.8536, 0.9031], ["O", 0.5504, 0.6045, 0.9103], ["Be", 0.9897, 0.2447, 0.7662], ["O", 0.9129, 0.5582, 0.6905], ["O", 0.3233, 0.1806, 0.6307], ["O", 0.8374, 0.3074, 0.7225], ["O", 0.395, 0.8433, 0.9214], ["N", 0.8368, 0.6564, 0.9566], ["Nb", 0.4868, 0.2201, 0.7038], ["O", 0.7114, 0.3483, 0.9623], ["O", 0.9877, 0.5283, 0.6336], ["O", 0.4898, 0.9924, 0.6361], ["O", 0.6708, 0.6578, 0.6776], ["O", 0.1477, 0.8672, 0.8284], ["O", 0.8223, 0.8334, 0.9223], ["Nb", 0.7328, 0.0783, 0.8738], ["O", 0.6797, 0.3364, 0.8128], ["O", 0.7056, 0.2755, 0.8733], ["O", 0.3159, 0.9607, 0.684], ["O", 0.186, 0.8566, 0.7331], ["O", 0.6323, 0.3999, 0.7137], ["O", 0.5014, 0.0447, 0.9598], ["O", 0.6309, 0.0685, 0.9131], ["O", 0.4288, 0.5847, 0.6697], ["O", 0.4012, 0.7744, 0.8299], ["Nb", 0.9402, 0.0914, 0.6599], ["Nb", 0.1648, 0.7009, 0.7537], ["O", 0.4213, 0.3415, 0.7701], ["Nb", 0.58, 0.7226, 0.7019], ["O", 0.1493, 0.6497, 0.912], ["Nb", 0.1484, 0.5279, 0.9391], ["Nb", 0.3662, 0.5889, 0.831], ["O", 0.4873, 0.8274, 0.6882], ["Be", 0.4673, 0.3144, 0.6429], ["O", 0.2873, 0.1625, 0.7169], ["Nb", 0.6666, 0.6826, 0.9401], ["O", 0.8897, 0.2085, 0.9069], ["O", 0.0409, 0.039, 0.6293], ["O", 0.7122, 0.5092, 0.8809], ["Be", 0.5686, 0.146, 0.649], ["N", 0.9645, 0.5668, 0.7545], ["Be", 0.8429, 0.4985, 0.9487], ["O", 0.644, 0.748, 0.632], ["O", 0.3278, 0.0511, 0.9181], ["O", 0.6255, 0.795, 0.9627], ["Be", 0.2619, 0.2556, 0.6907], ["O", 0.4779, 0.5766, 0.7282], ["O", 0.1702, 0.3796, 0.6345], ["Be", 0.4388, 0.3503, 0.9462], ["Be", 0.7676, 0.765, 0.6524], ["Be", 0.2883, 0.1706, 0.9121], ["N", 0.4339, 0.0982, 0.8089], ["Be", 0.182, 0.1033, 0.6447], ["O", 0.1508, 0.3233, 0.7594], ["Nb", 0.9885, 0.8485, 0.9395], ["O", 0.1343, 0.1364, 0.9139], ["O", 0.723, 0.9196, 0.8753], ["N", 0.1871, 0.4661, 0.8451], ["O", 0.3127, 0.8935, 0.8672], ["O", 0.3798, 0.5444, 0.7921], ["Be", 0.5508, 0.6004, 0.6492], ["Nb", 0.326, 0.4727, 0.7561], ["Nb", 0.3574, 0.8417, 0.6639], ["O", 0.035, 0.8303, 0.6815], ["O", 0.5775, 0.0445, 0.8486], ["Nb", 0.8229, 0.4601, 0.723], ["O", 0.8619, 0.6974, 0.636], ["Nb", 0.7557, 0.2325, 0.935], ["N", 0.4901, 0.5548, 0.8524], ["O", 0.1929, 0.6529, 0.6781], ["O", 0.8483, 0.1446, 0.6334], ["Nb", 0.3291, 0.9046, 0.8234], ["O", 0.5823, 0.162, 0.6816], ["N", 0.2182, 0.7666, 0.79], ["O", 0.5263, 0.4923, 0.9618], ["O", 0.3752, 0.2049, 0.9626], ["O", 0.9533, 0.4792, 0.8694], ["N", 0.1415, 0.3389, 0.9592], ["O", 0.2631, 0.6024, 0.7459], ["O", 0.0634, 0.8352, 0.9061], ["Nb", 0.8662, 0.4421, 0.7892], ["O", 0.8286, 0.9112, 0.6672], ["Nb", 0.0358, 0.375, 0.8698], ["O", 0.1388, 0.1187, 0.6753], ["Be", 0.3932, 0.0897, 0.9481], ["O", 0.4613, 0.2771, 0.8603], ["O", 0.5102, 0.4671, 0.6315], ["Nb", 0.2389, 0.5067, 0.665], ["O", 0.9958, 0.513, 0.9624], ["O", 0.2996, 0.6351, 0.9615], ["O", 0.9512, 0.5918, 0.813], ["O", 0.7194, 0.8563, 0.724], ["O", 0.5941, 0.2776, 0.633], ["Be", 0.8656, 0.9789, 0.7343], ["Nb", 0.0028, 0.6743, 0.6563], ["O", 0.3323, 0.6894, 0.6342], ["Nb", 0.5744, 0.2181, 0.8431], ["O", 0.4198, 0.2994, 0.6766], ["Be", 0.5177, 0.966, 0.9332], ["O", 0.49, 0.1506, 0.7445], ["O", 0.9383, 0.3256, 0.7864], ["O", 0.9963, 0.9632, 0.7288], ["O", 0.9042, 0.1999, 0.853], ["O", 0.7076, 0.3945, 0.7635], ["O", 0.1313, 0.3988, 0.9082], ["O", 0.2174, 0.3768, 0.6927], ["N", 0.8443, 0.1724, 0.9599], ["O", 0.9175, 0.1652, 0.6927], ["Be", 0.8067, 0.4349, 0.8852], ["O", 0.1702, 0.8147, 0.6357], ["Nb", 0.0281, 0.1955, 0.9345], ["Nb", 0.5295, 0.4616, 0.8807], ["O", 0.0006, 0.0169, 0.9604], ["O", 0.4118, 0.3257, 0.914], ["O", 0.8879, 0.1191, 0.7475]]}, "definitions": "The barrier for holes is the channel's valence edge less the insulator's, and that for electrons is the insulator's conduction edge less the channel's. By our own rule, the glass's valence edge passes over one filled level for every 20 anions, which in oxides usually puts it 0.2 to 0.7 eV under the highest, and with nitrogen can put it further. Its conduction edge passes over up to as many empty levels that are spread over fewer than ten atoms.", "run_times": ["r²SCAN and HSE06 on the channel's crystal (4 atoms): 11 s on 16 vCPUs (Intel Xeon).", "melt, quench and vibrations of the glass with PET-MAD, 6 runs (112 atoms): 2,159 to 2,585 s each on 4 vCPUs (AMD EPYC).", "r²SCAN relaxation of the glass in the DFT code, 6 runs (112 atoms): 239 to 349 s each on 16 vCPUs (Intel Xeon).", "levels of the glass in the DFT code, once with HSE06 and twice with dielectric-dependent PBE0, 6 runs (112 atoms): 391 to 538 s each on 16 vCPUs (Intel Xeon).", "melt and quench of the insulator on the channel with PET-MAD, 10 runs (289 atoms): 562 to 2,590 s each on 16 vCPUs (AMD EPYC, Intel Xeon).", "r²SCAN relaxation of the stack in the DFT code, 10 runs (379 atoms): 465 to 917 s each on 16 vCPUs (Intel Xeon)."]}